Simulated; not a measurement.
{"formula": "Sr2BeUS5", "space_group": "Cmc2_1", "property": "band gap", "method": {"name": "HSE06, without phonons or spin–orbit coupling", "program": "dft", "known_error": "We have no test on such magnets, and in our tests on four magnetic dioxides of actinides HSE06 missed the measured gap by 0.3 eV on average."}, "notes": ["Whether the gap is direct is judged in the zone of the magnetic cell, which is twice as large as the crystal's primitive cell and folds its bands.", "HSE06 with spin–orbit coupling isn't set up here for magnets.", "Spin–orbit coupling, which is left out, splits a partly filled f shell, and may change this gap markedly.", "The remaining notes are on the crystal's structure and ground state.", "A partly filled 5f shell has several states in r²SCAN, and a calculation can end in one that is up to 0.1 eV per atom above the lowest, with another gap and another ranking of the magnetic orders.", "The ground state's moments on uranium are the spins alone, without the orbital moments that spin–orbit coupling brings. The real moments on uranium, and their order, may be quite different, or they may vanish.", "r²SCAN puts the filled 5f levels of uranium too high and the empty ones too low, so the real gap may be much wider than r²SCAN's.", "The ground state's band edges weren't searched for again with spin–orbit coupling, so its gap with that may be too wide. The ground state's two gaps alone don't show whether spin–orbit coupling has inverted the bands.", "r²SCAN can choose the wrong magnetic order, or give one to a crystal that really has none."], "caution": "The crystal's structure or ground state is in some doubt; see the notes after the results.", "structure": {"cell": {"a": 3.984, "b": 17.091, "c": 12.429}, "sites": [["Sr", "4a", 0, 0.1123, 0], ["Sr", "4a", 0, 0.1174, 0.3501], ["Be", "4a", 0, 0.4405, 0.2734], ["U", "4a", 0, 0.194, 0.6608], ["S", "4a", 0, 0.0393, 0.6842], ["S", "4a", 0, 0.3001, 0.0126], ["S", "4a", 0, 0.3165, 0.3131], ["S", "4a", 0, 0.3479, 0.6737], ["S", "4a", 0, 0.4996, 0.4142]], "relaxed_in": "r²SCAN", "starting_structure": "a calculated one from the Alexandria database"}, "values": {"band_gap_eV": 2.02, "gap_type": "direct", "least_direct_gap_eV": 2.02, "band_gap_with_spin_orbit_eV": null}, "ground_state": {"method": "r²SCAN", "program": "dft", "energy_above_hull_meV_per_atom": 57, "band_gap_eV": 0.45, "band_gap_with_spin_orbit_eV": 0.3, "magnetic_order": "antiferromagnetic", "kind_of_order_is_decided_in_this_method": false}, "notes_on_the_results": {"notes": ["HSE06 was started in more than one way, since it can stay in whichever state of an open shell it begins with.", "The run that is given began from a filling of the orbitals that a search in PBEsol+U had found, with a U on the d or f orbitals in its semilocal first stage alone.", "It ends 0.2 meV per atom below the state that HSE06 reaches from r²SCAN's moments alone, on the same structure.", "Its run allowed the orbitals less symmetry than the structure, which wasn't relaxed in that state.", "If they have broken that symmetry, a distortion would probably widen the gap, and an edge may lie at only some of the k-points that the structure makes equivalent.", "Another state of the electrons lies only 0.2 meV per atom above this one in HSE06, and has a gap of about 1.9 eV, so the result hangs on a very small difference in energy.", "The remaining notes are on the crystal's structure and ground state.", "The magnetic order is undecided, since the lowest states are too close to rank with confidence."]}, "run_times": {"this_property": ["HSE06 single point with band energies, 2 runs (36 atoms, 10 k-points, bands at 7 k-points, spin-polarised): 31 to 44 min each on 32 vCPUs (Intel Xeon).", "PBEsol+U single point, 2 runs (36 atoms, 4 k-points, spin-polarised): 44 s to 4.4 min each on 4 vCPUs (Intel Xeon).", "PBEsol+U single point (36 atoms, 4 k-points, spin-polarised): 2.6 min on 16 vCPUs (Intel Xeon).", "PBEsol+U search for the lowest filling of the orbitals (36 atoms, 4 k-points, spin-polarised, light settings): 8.2 min on 16 vCPUs (Intel Xeon).", "Together these used 43 vCPU-hours."]}}